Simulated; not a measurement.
{"formula": "SrLa2PtO5", "space_group": "P4/mbm", "property": "point defect", "of": {"defect": "O vacancy", "site": ["O", "2b", 0, 0, 0.5]}, "method": {"name": "HSE06 supercell at one k-point, with the atoms held where r²SCAN left them after a search in PBEsol, and corrected for its size", "program": "VASP 6.6.1, with our DFT code for the band gap and the permittivities, and pydefect 0.10.1 for the correction", "known_error": "Seven anion vacancies' levels were 0.5 eV from measured ones on average."}, "notes": ["In such a compound of Pt, HSE06's gap may be too wide as well as too narrow, and the levels' depths err with it.", "The remaining notes are on the crystal's structure and ground state.", "In our tests on compounds of Rh, Ir, Pd, Pt or Au with oxygen or a halogen, the gap in r²SCAN was typically 30 to 50% narrower than HSE06's, which may itself be too wide.", "With spin–orbit coupling a gap in r²SCAN is usually too narrow, so it needn't be nearer the real one than the gap without."], "caution": "Some of these results are doubtful; see the notes after them.", "values": {"host_band_gap_eV": 3.83, "stable_charges": [2, 0], "further_charges_may_be_stable": true, "transition_levels": [{"charges": "+2/0", "above_valence_band_eV": 1.57, "below_conduction_band_eV": 2.26}]}, "structure": {"cell": {"a": 6.852, "c": 5.877}, "sites": [["Sr", "2a", 0, 0, 0], ["La", "4h", 0.1739, 0.6739, 0.5], ["Pt", "2d", 0, 0.5, 0], ["O", "2b", 0, 0, 0.5], ["O", "8k", 0.3545, 0.8545, 0.242]], "relaxed_in": "r²SCAN", "starting_structure": "a calculated one from the Alexandria database"}, "ground_state": {"method": "r²SCAN", "program": "our DFT code", "energy_above_hull_meV_per_atom": 41, "magnetic_order": "none"}, "notes_on_the_results": {"notes": ["The perfect crystal gains by a distortion that a defect or a carrier set off in another calculation, so it is probably unstable at 0 K, and these numbers are for the undistorted form.", "Charges from +2 to 0 were calculated, in a supercell of 72 atoms whose images lie 11.3 Å apart. There, at one mean-value k-point, away from Γ, VASP relaxed eight defect structures with PBEsol, and then, with r²SCAN, the best at each charge that the defect held. A relaxation stops, often at its first step in the second functional, once it is predicted to gain under 4 meV more in the first or 8 meV in the second, and that gain is counted. One that runs out of steps may have up to 50 meV left. The size correction (after Kumagai and Oba) uses a static permittivity taken as 67 to over 200 by axis. In our DFT code's perturbation theory with r²SCAN a polar vibration is imaginary, at 39i cm⁻¹, so the crystal has no static permittivity of its own, and that vibration is taken as real and very soft. Of two sites it is on the one that is lowest at a charge of +2, by 1.29 eV in PBEsol. Its other charges were started only there, and on another site its levels may differ.", "VASP then ran HSE06 on three of the defect's structures and on the perfect cell, with the atoms held. Those are the states that were stable in r²SCAN or might become so, and the hybrid hasn't tested any other charge. The valence-band top is the perfect cell's highest level, moved by r²SCAN's step from its k-point to the true top, and the gap of 3.8 eV is HSE06's by our DFT code. These values leave out spin–orbit coupling, which narrows the ground state's gap by 0.15 eV.", "As the Fermi level rises through the gap, the defect's charge goes from +2 to 0. (+2/0) lies 1.57 eV above the valence-band top and 2.26 eV below the conduction-band bottom. It takes more than one electron at once (negative U), and there the charge +1 lies 1.02 eV higher. No negative state was found to be stable in the gap.", "Counting from the valence-band top, the study from r²SCAN's energies, in the same gap, has (+2/0) at 1.52 eV.", "At a charge of +2, its 4 nearest La (at first 2.53 Å away) move about 0.15 Å outwards, its 2 nearest Sr (at first 2.94 Å away) move about 0.2 Å outwards, and its 8 nearest O (at first 3.03 Å away) move about 0.2 Å inwards. At a charge of 0, one O atom nearby moves 2.7 Å, into the empty site (so that the vacancy is then on that atom's site), and then has 4 La at 2.41 to 2.68 Å and 1 Sr at 2.65 Å.", "Much of the conduction-band bottom lies on La, whose 4f levels r²SCAN misplaces, so the defect's levels are less sure than usual. No run was made at a negative charge, since the search stops where PBEsol shows no level of the defect's own for more electrons, so such a state isn't ruled out.", "At a charge of 0 the vacancy has moved from the site that is named to a neighbouring one, which may be of another kind. Only the nearest neighbours are listed, so longer bonds may be left out."]}, "run_times": {"this_property": ["Our DFT code, r²SCAN single point (18 atoms, 36 k-points): 12 s on 4 vCPUs (Intel Xeon).", "Our DFT code, HSE06 single point with band energies (18 atoms, 36 k-points, bands at 3 k-points): 82 s on 16 vCPUs (AMD EPYC).", "Our DFT code, r²SCAN single point with band energies (18 atoms, 5×5×5 k-mesh, bands at 4 k-points): 23 s on 4 vCPUs (Intel Xeon).", "Our DFT code, r²SCAN DFPT Γ-point phonons, permittivity and Born charges with their ground state (18 atoms, 36 k-points, further k-points of its own for the field's response): 37 s on 16 vCPUs (AMD EPYC).", "pydefect, finite-size charge corrections, 10 runs: 2 to 4 s each on 4 vCPUs, summing to 26 s.", "Its runs, timed or not, include those on the perfect crystal, and the semilocal search for the defect's structures."]}}